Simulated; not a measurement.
{"formula": "Ti6Si2S", "space_group": "P-62m", "property": "relaxed structure and formation energy", "method": {"name": "r²SCAN", "program": "dft", "known_error": "On alloys and other crystals with few anions or none in our tests, it missed measured formation enthalpies by 0.05 eV per atom and volumes by 1.5% on average. Its competing phases and elements may have used any of our builds. Put on one zero, their energies agreed within 0.13 meV per atom in nine of ten, but about one magnetic run in fifty ended in another state."}, "notes": ["A learned potential took the relaxation's first steps, and DFT finished it. No distortion of lower symmetry was looked for, except any that an order of spins or orbitals brings, so the crystal may be unstable against one.", "The hull is built from a list of measured and predicted phases of these elements, in the same method. Most of those were relaxed by a learned potential and then loosely by DFT, which in a few left the potential's cell as it was.", "In our tests the cohesive energies of 22 transition metals missed by 0.4 eV per atom on average, and a compound carries its elements' errors in proportion.", "The states at the Fermi level are averaged over about 0.1 eV.", "A label such as Ti1 counts that element's sites, in the structure's order.", "Our list of phases has no other structure of this formula, so none was compared."], "structure": {"cell": {"a": 6.749, "c": 3.439}, "sites": [["Ti", "3f", 0.2532, 0, 0], ["Ti", "3g", 0.5993, 0, 0.5], ["Si", "2c", "1/3", "2/3", 0], ["S", "1b", 0, 0, 0.5]], "relaxed_in": "r²SCAN", "before_relaxation": {"source": "a guess, made by putting other elements into another crystal's structure, and relaxing or resizing it with learned potentials", "space_group": "P-62m", "cell": {"a": 6.803, "c": 3.406}, "sites": [["Ti", "3f", 0.2537, 0, 0], ["Ti", "3g", 0.5995, 0, 0.5], ["Si", "2c", "1/3", "2/3", 0], ["S", "1b", 0, 0, 0.5]]}}, "values": {"formation_energy_eV_per_atom": -0.88, "energy_above_hull_meV_per_atom": 2, "cohesive_energy_eV_per_atom": 5.37, "band_gap_eV": 0.0, "states_at_fermi_level_per_eV_per_atom": 0.65, "unenhanced_sommerfeld_coefficient_mJ_per_K2_per_mol_of_atoms": 1.53, "density_g_per_cm3": 4.6, "volume_Å3_per_atom": 15.07, "magnetic_order": "none", "dimensions_of_bonding": 3, "is_polar": false, "nearest_neighbours_Å": {"Ti–S": 2.42, "Ti–Si": 2.56}, "neighbours": {"Ti1": "2 S at 2.42 Å, 2 Si at 2.56 Å and 10 Ti (8 at 2.90 to 2.96 and 2 at 3.44 Å)", "Ti2": "4 Si at 2.68 Å, 1 S at 2.70 Å and 8 Ti (2 at 2.90, 4 at 2.93 and 2 at 3.44 Å)", "Si": "9 Ti (3 at 2.56 and 6 at 2.68 Å)", "S": "9 Ti (6 at 2.42 and 3 at 2.70 Å) [STi₉ tricapped trigonal prism]"}, "shortest_distances_of_other_pairs_Å": {"Si–Si": 3.44}, "lowest_mixture_of_other_formulas": [{"formula": "Ti5Si3", "space_group": "P6_3/mcm", "share_of_atoms": 0.593, "formation_energy_eV_per_atom": -0.802, "structure_is_from": "the Materials Project"}, {"formula": "Ti3S", "space_group": "Cmcm", "share_of_atoms": 0.296, "formation_energy_eV_per_atom": -0.92, "structure_is_from": "Alexandria"}, {"formula": "Ti2S", "space_group": "Pnnm", "share_of_atoms": 0.111, "formation_energy_eV_per_atom": -1.209, "structure_is_from": "the Materials Project"}], "energy_above_that_mixture_meV_per_atom": 2}, "notes_on_the_results": {"notes": ["The formation energy is relative to ω-Ti (lower in r²SCAN than its usual form), diamond Si and orthorhombic S₈.", "The relaxed crystal is itself among the listed phases, one built by analogy with a form of Ti₆Sb₂S.", "No lower state came from starting with parallel or opposed spins."]}, "run_times": {"relaxation_and_ground_state": ["The learned potential PET-MAD, first guess at the structure, which DFT may not use (9 atoms): 14 s on 4 vCPUs (AMD EPYC).", "r²SCAN single point, 10 runs (9 atoms): from 8 s (270 k-points, light settings) to 24 s (270 k-points, spin-polarised, light settings) on 4 vCPUs (AMD EPYC), summing to 2.6 min.", "r²SCAN single point, 2 runs (18 atoms, spin-polarised, light settings): 9 s (135 k-points) and 16 s (180 k-points) on 16 vCPUs (AMD EPYC).", "r²SCAN relaxation (9 atoms, 396 k-points, 6 steps): 21 s on 4 vCPUs (AMD EPYC).", "r²SCAN single point with band energies (9 atoms, 432 k-points, bands at 158 k-points): 10 s on 16 vCPUs (AMD EPYC).", "Together these used 22 vCPU-minutes."]}}